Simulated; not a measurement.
{"property": "adsorption energy", "adsorbate": "CoCp2", "adsorbate_name": "bis(cyclopentadienyl)cobalt", "adsorbate_formula": "C10H10Co", "surface": "bare hexagonal La₂O₃(0001)", "series": ["Adsorption of CoCp2 on bare oxides, changing the oxide"], "definition": "The energy of the slab with one adsorbate, less those of the relaxed clean slab and the free adsorbate, so that a negative one means binding. It has no zero-point, thermal or spin–orbit term.", "method": "Plane-wave PAW DFT, with a dipole correction and Gaussian smearing of 0.01 eV, extrapolated to none. r²SCAN+rVV10 relaxed the slabs at a cutoff of 570 eV with the Γ point. rev-vdW-DF2, RPBE-D3, HSE06-D3 and ωB97M-V are self-consistent single points on those structures, at 510 eV (570 for ωB97M-V). D3 is the dftd3 library's, with zero damping for RPBE and Becke–Johnson damping for HSE06. The free adsorbate is in a box, at Γ, relaxed from a conformer that the learned potential OrbMol chose. The DFT code's cutoffs are the middle of a smooth edge, and its single points have its search for lower electronic states. Its runs with the adsorbate are spin-polarised, with the total moment held.", "slab": "The slab was cut from the bulk crystal, with 2 layers of five planes, of which the lowest is held. Its back is bare and relaxed. Its cell has 54 O and 36 La, and one adsorbate on one side, which is 0.83 per nm².", "search": "The learned potential PET-MAD with D3 and another learned potential proposed poses from 240 starts and 48 further moves. DFT took a few steps in 14 trials, and went on to relax 4. The search was for the whole molecule, and didn't look for its reactions, whose products may lie much lower. A further search with PET-MAD, from 80 more starts, let the molecule's ligands slip on its metal, and DFT's trials include its best whole poses. Starts were put in contact, so a barrier may lie between the gas and a structure here.", "known_errors": "Against 25 measured energies of small molecules on bare MgO, TiO₂ and ZnO, r²SCAN+rVV10 passed our check. It missed them by 0.12 eV on average (20% of their mean), always binding too strongly, and changes between like cases by 0.08 eV (23%). The other methods' errors in the energies were 9% in rev-vdW-DF2, 17% in RPBE-D3, 24% in HSE06-D3 and 19% in ωB97M-V. None of those adsorbates had Co, so this case counts as unchecked. In 76 adsorptions of molecules on silicon and, less often, its oxide and nitride, mostly weak ones, the mean differences from our values corrected to CCSD(T) were 8% (0.05 eV) for r²SCAN+rVV10, 10% for rev-vdW-DF2, 12% for ωB97M-V, 15% for RPBE-D3 and 17% for HSE06-D3. In 70 random cases, two searches that were at least as thorough as this one differed by over 0.05 eV in five (by up to 1.2 eV, or about 50%), and in a sixth only one of them found a minimum with the molecule whole. So a lower structure is missed in a few per cent or more. In 25 cases, 1.3 to 2 times the area moved the energy by 0.02 eV on average (1%), and 0.19 at most. In 27 cases on nine crystalline faces, a slab half as thick again moved it by 0.01 eV on average (1%) and 0.08 at most, but on rutile TiO₂(110) the thickness moved it by up to 0.3 eV (12%).", "adsorption_energy_eV": {"r²SCAN+rVV10": -0.78, "rev-vdW-DF2": -0.62, "RPBE-D3": -0.6, "HSE06-D3": -0.97, "ωB97M-V": -0.8}, "agreement": "The 5 functionals agree on the sign. They span 0.37 eV, or 47% of r²SCAN+rVV10's value.", "log10_of_the_desorption_rate_per_s": {"about": "Only an estimate, which takes the binding energy for the barrier. Its prefactor of 1e16 per second is assumed, and could be off by two or three powers of ten. Each 0.1 eV of error in the energy is about another, and r²SCAN+rVV10 mostly binds too strongly, so the true rate is probably higher, and may lie outside the range. A reaction may come first.", "150 °C": {"r²SCAN+rVV10": 7, "range_over_the_functionals": [4, 9]}, "300 °C": {"r²SCAN+rVV10": 9, "range_over_the_functionals": [7, 11]}}, "in_r²SCAN+rVV10": {"geometry": {"about": "A bond here is a distance within 0.4 Å of the sum of two covalent radii, or 0.3 Å with H.", "binding": "2 of its C are each bonded to 1 La of the surface. Within the slab 1 La–O bond formed.", "bonds_to_the_surface": {"adsorbate C (which had bonds to 2 C, 1 H and 1 Co) to surface La (which had bonds to 6 O)": {"ang": [3.18, 3.19], "bond_index_ICOBI": [0.07, 0.07]}}, "height_of_its_lowest_C_over_the_outermost_O_ang": 2.31, "its_most_changed_bonds_free_and_adsorbed_ang": {"Co–C": [[2.092, 2.06], [2.091, 2.064], [2.066, 2.089], [2.109, 2.125]], "C–C": [[1.405, 1.42], [1.424, 1.437], [1.424, 1.436], [1.436, 1.425]]}, "largest_move_in_the_slab_but_for_H_ang": {"O": 0.7}, "shortest_distance_to_its_periodic_images_ang": 7.41}, "parts_of_the_energy_eV": {"straining_the_slab": 0.26, "straining_the_adsorbate": 0.01, "joining_the_two_in_those_shapes": -1.05}, "rVV10's_term_within_the_whole_eV": -0.45, "bader_charges_e": {"net_on_the_adsorbate's_atoms": 0.02, "at_its_closest_bonds_before_and_after": {"adsorbate C (which had bonds to 2 C, 1 H and 1 Co)": [-0.1, -0.15], "surface La (which had bonds to 6 O)": [2.09, 2.07]}}, "dipole_of_the_free_adsorbate_debye": 0.04, "shift_of_the_vacuum_level_on_adsorption_eV": -0.58, "moments_muB": {"free_adsorbate": 1.0, "clean_slab": 0.0, "slab_with_the_adsorbate": 1.0, "of_which_on_the_adsorbate_by_hirshfeld": 0.96}, "other_relaxed_structures": [{"binding": "Its C is near enough to the surface's La for a long or partial bond. Within the slab 1 La–O bond formed.", "closest_bonds": ["adsorbate C (which had bonds to 2 C, 1 H and 1 Co) to surface La (which had bonds to 6 O), 3.23 Å"], "energy_from_the_same_zero_eV": -0.77}], "structure": {"about": "In Å, from the slab's nearest atom, with z along the outward normal.", "cell_ang": [[11.786, 0.0, 0.0], [-5.893, 10.207, 0.0], [0.0, 0.0, 31.0]], "adsorbate": ["Co 1.95 -3.33 3.93", "C 3.09 -3.66 5.67", "C 1.87 -4.43 5.66", "C 0.76 -3.53 5.68", "C 1.29 -2.23 5.55", "C 2.73 -2.31 5.57", "H 4.09 -4.06 5.68", "H 1.81 -5.50 5.69", "H -0.28 -3.81 5.67", "H 0.72 -1.32 5.46", "H 3.41 -1.47 5.50", "C 1.88 -4.62 2.33", "C 0.76 -3.74 2.21", "C 1.27 -2.41 2.21", "C 2.72 -2.48 2.19", "C 3.09 -3.85 2.24", "H 1.83 -5.69 2.40", "H -0.28 -4.01 2.28", "H 0.69 -1.50 2.19", "H 3.39 -1.63 2.17", "H 4.10 -4.23 2.31"], "nearest_atoms_of_the_slab": ["O 0.00 0.00 0.00", "O 3.90 0.00 0.00", "O -1.98 -3.42 -0.01", "O 5.88 -3.42 -0.01", "La 3.99 -4.58 -0.74", "La -0.08 -4.58 -0.74", "La 1.95 -1.05 -0.75", "O 1.95 -3.41 -0.80", "O -0.02 -6.80 0.00", "O 3.92 -6.80 0.00", "La 1.95 -7.93 -0.68", "La 5.87 -1.15 -0.68"]}}, "orbital_levels_from_the_vacuum_eV": {"about": "A thin slab's edges differ from a thick crystal's, and may be those of either face. An empty level within 1.2 eV of the vacuum is left out.", "r²SCAN+rVV10": {"clean_slab_over_the_whole_zone": {"highest_filled": -5.74, "lowest_empty": -1.34}, "free_adsorbate": {"highest_filled": -3.04, "lowest_empty": -2.17}, "clean_slab_on_the_mesh": {"highest_filled": -5.81, "lowest_empty": -1.34}, "with_the_adsorbate_on_the_mesh": {"highest_filled": -3.52, "lowest_empty": -2.65, "shares_of_those_on_the_adsorbate": [0.97, 0.96]}}, "HSE06": {"clean_slab_over_the_whole_zone": {"highest_filled": -6.36}, "free_adsorbate": {"highest_filled": -3.93, "lowest_empty": -1.5}, "clean_slab_on_the_mesh": {"highest_filled": -6.44}, "with_the_adsorbate_on_the_mesh": {"highest_filled": -4.39, "lowest_empty": -1.98, "shares_of_those_on_the_adsorbate": [0.97, 0.96]}}}, "runs_below": "They are those on the slab with its adsorbate, and any that ran out of memory. The references' had like inputs, and are left out with their warnings. The first steps were stopped after six on purpose, which the DFT code can call a failure.", "run_times": ["relaxations with a learned potential, and not DFT (111 atoms): 42 s on one shared H100.", "search for poses with the learned potential PET-MAD-S 1.6.0 and D3, 2 runs (111 atoms): 1,188 to 1,354 s each on 16 vCPUs (AMD EPYC, Intel Xeon).", "r²SCAN+rVV10 first steps from several poses in the DFT code, 4 runs (111 atoms): 497 to 1,600 s each on 8 vCPUs (AMD EPYC, Intel Xeon).", "r²SCAN+rVV10 relaxation, 4 runs (111 atoms): 330 to 2,036 s each on 8 vCPUs (AMD EPYC, Intel Xeon).", "r²SCAN+rVV10 single point, 3 runs (111 atoms): 255 to 454 s each on 8 vCPUs (AMD EPYC, Intel Xeon).", "rev-vdW-DF2 and RPBE single points (111 atoms): 242 s on 8 vCPUs (AMD EPYC).", "run in the DFT code that needed more memory, 2 runs: 783 to 814 s each on 8 vCPUs (AMD EPYC, Intel Xeon).", "HSE06 single point (111 atoms): 1,006 s on 16 vCPUs (AMD EPYC).", "run in the DFT code that needed more memory: 1,715 s on 16 vCPUs (AMD EPYC).", "ωB97M-V single point (111 atoms): 2,471 s on 32 vCPUs (Intel Xeon)."]}